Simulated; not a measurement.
{"formula": "Na3MoO4F", "space_group": "Pnma", "property": "elastic stiffness", "method": {"name": "r²SCAN, from the stresses under strains of about 1% with the atoms relaxed, at 0 K", "program": "dft", "known_error": "In our tests of r²SCAN on semiconductors and insulators without moments, the bulk modulus was typically 6% from the measured one (167 crystals), and the shear modulus 4%, mostly too high (57)."}, "notes": ["The constants are the independent ones, in Voigt's notation, with x along a and y in the plane of a and b.", "The first three moduli are a polycrystal's, as Hill's means of Reuss's and Voigt's bounds, and they give the sound speeds and the Debye temperature. The hydrostatic bulk modulus is a single crystal's, in the limit of zero pressure. The minimum conductivity is Cahill's estimate of what vibrations alone would carry in the same solid fully disordered, at high temperature, and isn't the crystal's.", "An elastically stable crystal can still have unstable vibrations.", "The remaining notes are on the crystal's structure and ground state.", "In a wide-gap oxide of Ti, V, Nb, Ta, Mo or W, the gap in r²SCAN is typically 0 to 15% below the measured edge of absorption, by our tests."], "structure": {"cell": {"a": 5.544, "b": 7.48, "c": 12.807}, "sites": [["Na", "4c", 0.2259, 0.25, 0.1074], ["Na", "8d", 0.2251, 0.54, 0.8204], ["Mo", "4c", 0.2087, 0.25, 0.5844], ["O", "4c", 0.3228, 0.25, 0.4558], ["O", "4c", 0.3883, 0.25, 0.9201], ["O", "8d", 0.189, 0.5573, 0.1508], ["F", "4c", 0.0044, 0.25, 0.268]], "relaxed_in": "r²SCAN", "starting_structure": "a calculated one from the Materials Project"}, "values": {"bulk_modulus_GPa": 38.7, "shear_modulus_GPa": 22.1, "young_modulus_GPa": 55.7, "poisson_ratio": 0.26, "elastically_stable": true, "elastic_constants_GPa": {"C11": 47.4, "C12": 20.2, "C13": 24.8, "C22": 80.5, "C23": 31.1, "C33": 85.2, "C44": 27.5, "C55": 22.4, "C66": 17.7}, "density_g_per_cm3": 3.1, "hydrostatic_bulk_modulus_GPa": 36.8, "bulk_modulus_bounds_GPa": [36.8, 40.6], "shear_modulus_bounds_GPa": [21.6, 22.7], "universal_anisotropy_index": 0.35, "bulk_over_shear_modulus": 1.75, "young_moduli_along_x_y_z_GPa": [38.4, 66.1, 66.4], "linear_compressibilities_along_x_y_z_per_TPa": [15.8, 6.64, 4.72], "longitudinal_sound_speed_km_per_s": 4.69, "transverse_sound_speed_km_per_s": 2.67, "mean_sound_speed_km_per_s": 2.97, "debye_temperature_K": 360, "minimum_lattice_thermal_conductivity_W_per_m_K": 0.93}, "ground_state": {"method": "r²SCAN", "program": "dft", "energy_above_hull_meV_per_atom": 15, "magnetic_order": "none"}, "run_times": {"this_property": ["r²SCAN relaxation in a fixed cell for the elastic constants, 7 runs (36 atoms, 40 k-points): from 12 s (1 step) to 37 s (5 steps) on 16 vCPUs (AMD EPYC), summing to 3.2 min."]}}